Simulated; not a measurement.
{"formula": "Sr2IrPtIn4", "space_group": "Amm2", "property": "orbital make-up of the electronic states", "method": {"name": "r²SCAN, with Löwdin's projections of the states", "program": "our DFT code", "known_error": "In our tests on 61 crystals, our DFT code and VASP agreed within 0.05 eV on a centre and 1 point on a share nine times in ten, but another choice of orbitals often changes a share by 10 to 60% of itself, and typically moves a centre by 0.1 eV, or by 0.3 for an early metal's d and 0.7 for a metal's p."}, "notes": ["Our DFT code projects the states on free atoms' orbitals, made orthogonal by Löwdin's method, and our own script averages over energy, so counts and shares are approximate.", "A shell's centre is the mean energy of the middle 80% of its filled states, over all its element's atoms, and its marks are the means around their 10% and 90% points. Its count includes its share of the bonds, so a formally empty shell has one too.", "Energies are from the Fermi level, and states are counted down to −12 eV, or −17 for In 5s and In 5p. A shell may have gaps between its marks, so its centre is a mean and needn't be a level. Weight in a distant band can pull a mark far out, and the centre too.", "Densities of states are of both spins, and are converged to about 5%, except beside narrow peaks and in dips. Those at the Fermi level are averaged over about 0.1 eV, so beside a steep edge they take in its tail.", "The rest of the states lies in shells that aren't named, such as most elements' outer s, or in no orbital, as between the atoms. Most metals' empty p shells aren't projected on, so their neighbours' counts and shares take in part of that weight.", "The empty d shell of Sr is projected on for the shares, and not for the counts.", "The d shell of Sr is wide enough to take in part of the neighbours' states, so its weight at the Fermi level can be too high.", "These states are calculated without spin–orbit coupling, which would split In 5p, Ir 5d and Pt 5d."], "values": {"filled_shells": {"Ir 5d": {"electrons_per_atom": 8.3, "centre_eV": -2.11, "lower_mark_eV": -3.6, "upper_mark_eV": -0.9}, "Pt 5d": {"electrons_per_atom": 9.2, "centre_eV": -3.22, "lower_mark_eV": -4.4, "upper_mark_eV": -2.0}, "In 5s": {"electrons_per_atom": 1.3, "centre_eV": -5.65, "lower_mark_eV": -8.1, "upper_mark_eV": -1.7}, "In 5p": {"electrons_per_atom": 2.3, "centre_eV": -2.75, "lower_mark_eV": -6.4, "upper_mark_eV": -0.4}}, "states_at_the_fermi_level_per_eV_per_atom": 0.41, "mean_states_per_eV_per_atom_in_ranges_from_the_fermi_level": {"−1.5 to 0 eV": 0.53, "−0.3 to 0 eV": 0.45, "0 to 0.3 eV": 0.41, "0 to 1.5 eV": 0.37}, "shares_at_the_fermi_level_percent": {"In 5p": 48, "Sr 4d": 18, "Ir 5d": 16, "In 5s": 6, "Pt 5d": 5, "the rest": 8}, "states_at_the_fermi_level_per_eV_per_atom_of_its_element": {"Sr 4d": 0.29, "Ir 5d": 0.52, "Pt 5d": 0.16, "In 5s": 0.048, "In 5p": 0.4}}, "structure": {"cell": {"a": 7.989, "b": 4.446, "c": 11.006}, "sites": [["Sr", "2a", 0, 0, 0], ["Sr", "2b", 0.5, 0, 0.1201], ["Ir", "2a", 0, 0, 0.2788], ["Pt", "2b", 0.5, 0, 0.8401], ["In", "4c", 0.193, 0, 0.7157], ["In", "4c", 0.3011, 0, 0.4042]], "relaxed_in": "r²SCAN", "starting_structure": "a calculated one from the Open Quantum Materials Database"}, "ground_state": {"method": "r²SCAN", "program": "our DFT code", "energy_above_hull_meV_per_atom": 0, "magnetic_order": "none"}, "notes_on_the_results": {"notes": ["Within 1.5 eV of the Fermi level the density of states, per eV and atom and averaged over about 0.1 eV, is highest (0.67) at −1.30 eV. Within 1.5 eV of the Fermi level it is lowest (0.23) at +1.35 eV."]}, "run_times": {"this_property": ["Our DFT code, r²SCAN single point with density of states, 2 runs (8 atoms, 405 k-points, 2,304-point k-mesh for the density of states): 48 to 59 s each on 16 vCPUs (AMD EPYC).", "Of these, the runs added for the analysis of the shells (methods run: r²SCAN) used 13 vCPU-minutes.", "Of these, the runs added for the analysis of the Fermi level (methods run: r²SCAN) used 16 vCPU-minutes.", "A calculation may also rest on runs that weren't added for it."]}}